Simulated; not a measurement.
{"formula": "ZrIrPdSn", "space_group": "F-43m", "property": "Mössbauer parameters", "of": {"nucleus": "193Ir"}, "method": {"name": "r²SCAN", "program": "dft", "known_error": "In our tests its isomer shifts missed 7 measured ones by 0.12 mm/s on average, of a range of 2.5, but none was in an alloy."}, "notes": ["The parameters are for atoms at rest. They are calculated with harder PAW data than usual. Velocities are for the γ ray of 73 keV.", "The isomer shift is against Ir metal, from the density at the nucleus by a straight line that is fitted to the measured shifts of 7 sites. So few sites make the known error itself unsure, and five of them are complex ions, which we calculated in salts of our own choice.", "The values leave out spin–orbit coupling."], "values": {"sites": {"Ir": {"isomer_shift_mm_per_s": 0.41, "quadrupole_splitting_mm_per_s": 0}}}, "structure": {"cell": {"a": 6.56}, "sites": [["Zr", "4a", 0, 0, 0], ["Ir", "4c", 0.25, 0.25, 0.25], ["Pd", "4d", 0.75, 0.75, 0.75], ["Sn", "4b", 0.5, 0.5, 0.5]], "relaxed_in": "r²SCAN", "starting_structure": "a calculated one from the Alexandria database"}, "ground_state": {"method": "r²SCAN", "program": "dft", "energy_above_hull_meV_per_atom": 99, "magnetic_order": "none"}, "notes_on_the_results": {"notes": ["By Löwdin's projections, Ir's d orbitals hold 8.15 electrons. These counts move charge from anions to cations, so they compare only between sites with like neighbours, and to about 0.03 electron."]}, "run_times": {"this_property": ["r²SCAN single point with electric field gradients, 2 runs (4 atoms, 800 eV cutoff): 1.7 min (18×18×18 k-mesh) and 3.3 min (24×24×24 k-mesh) on 4 vCPUs (Intel Xeon).", "r²SCAN single point (4 atoms, 14×14×14 k-mesh): 12 s on 4 vCPUs (AMD EPYC).", "Together these used 21 vCPU-minutes."]}}